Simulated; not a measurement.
{"formula": "MgGa2", "space_group": "Cmmm", "property": "relaxed structure and formation energy", "method": {"name": "r²SCAN", "program": "dft", "known_error": "On alloys and other crystals with few anions or none in our tests, it missed measured formation enthalpies by 0.05 eV per atom and volumes by 1.5% on average. Its competing phases and elements may have used any of our builds. Put on one zero, their energies agreed within 0.13 meV per atom in nine of ten, but about one magnetic run in fifty ended in another state."}, "notes": ["A learned potential took the relaxation's first steps, and DFT finished it. No distortion of lower symmetry was looked for, except any that an order of spins or orbitals brings, so the crystal may be unstable against one.", "The hull is built from a list of measured and predicted phases of these elements, in the same method. Most of those were relaxed by a learned potential and then loosely by DFT, which in a few left the potential's cell as it was.", "The states at the Fermi level are averaged over about 0.1 eV.", "A label such as Ga1 counts that element's sites, in the structure's order.", "The formation energy is relative to hcp Mg and α-Ga."], "caution": "Some of these results are doubtful; see the notes after them.", "structure": {"cell": {"a": 4.13, "b": 12.656, "c": 4.143}, "sites": [["Mg", "4i", 0, 0.3403, 0], ["Ga", "2a", 0, 0, 0], ["Ga", "2c", 0.5, 0, 0.5], ["Ga", "4j", 0, 0.1711, 0.5]], "relaxed_in": "r²SCAN", "before_relaxation": {"source": "a calculated one from the Alexandria database", "space_group": "P2/m", "cell": {"a": 4.197, "b": 4.228, "c": 6.66, "beta": 107}, "sites": [["Mg", "2m", 0.3376, 0, 0.6791], ["Ga", "1a", 0, 0, 0], ["Ga", "1e", 0.5, 0.5, 0], ["Ga", "2n", 0.1706, 0.5, 0.3367]]}}, "values": {"formation_energy_eV_per_atom": -0.067, "energy_above_hull_meV_per_atom": 83, "cohesive_energy_eV_per_atom": 2.53, "band_gap_eV": 0.0, "states_at_fermi_level_per_eV_per_atom": 0.33, "unenhanced_sommerfeld_coefficient_mJ_per_K2_per_mol_of_atoms": 0.77, "density_g_per_cm3": 5.02, "volume_Å3_per_atom": 18.05, "magnetic_order": "none", "dimensions_of_bonding": 3, "is_polar": false, "nearest_neighbours_Å": {"Ga–Ga": 2.87, "Mg–Ga": 2.89}, "neighbours": {"Mg": "10 Ga (4 at 2.89, 4 at 2.93 and 2 at 2.98 Å) and 2 Mg at 3.08 Å [cuboctahedron]", "Ga1": "4 Mg at 2.89 Å and 8 Ga (4 at 2.93 and 4 at 3.00 Å) [cuboctahedron]", "Ga2": "4 Mg at 2.89 Å and 8 Ga (4 at 2.93 and 4 at 2.99 Å) [cuboctahedron]", "Ga3": "6 Ga (2 at 2.87, 2 at 2.99 and 2 at 3.00 Å) and 6 Mg (4 at 2.93 and 2 at 2.98 Å) [cuboctahedron]"}, "lowest_mixture_of_other_formulas": [{"formula": "Mg2Ga5", "space_group": "I4/mmm", "share_of_atoms": 0.778, "formation_energy_eV_per_atom": -0.137, "structure_is_from": "the Materials Project"}, {"formula": "MgGa", "space_group": "Cmcm", "share_of_atoms": 0.222, "formation_energy_eV_per_atom": -0.173, "structure_is_by_analogy": true}], "energy_above_that_mixture_meV_per_atom": 79}, "measured": ["Measured on MgGa2 (phase not stated): formation enthalpy -34.2 kJ/mol, or -0.11815 eV/atom (referred to solid Mg and solid Ga).", "Measured on MgGa2 (phase not stated): formation enthalpy -34.2 kJ/mol (referred to solid Mg and solid Ga).", "Measured on MgGa2 (P63/mmc): volume 19.01 Å³/atom (diffraction)."], "notes_on_the_results": {"notes": ["The crystal's relaxation began in space group P2/m with 6 atoms in the primitive cell, and ended within 0.03 Å of the higher symmetry of space group Cmmm.", "The crystal lies 83 meV per atom above another structure of this formula, a measured one (COD 1523559) in space group P6_3/mmc. That structure has a formation energy of −0.149 eV per atom and 18.4 Å³ per atom, and is listed with 6 atoms in its primitive cell. On its own mesh of k-points, that structure's gap is zero in r²SCAN.", "No moments survive from a start with parallel spins."]}, "run_times": {"relaxation_and_ground_state": ["The learned potential PET-MAD, first guess at the structure, which DFT may not use (6 atoms): 8 s on 4 vCPUs (Intel Xeon).", "r²SCAN single point, 4 runs (6 atoms): from 8 s (288 k-points, light settings) to 17 s (288 k-points, spin-polarised, light settings) on 4 vCPUs (Intel Xeon), summing to 55 s.", "r²SCAN relaxation, 2 runs (6 atoms): 10 s (324 k-points, 8 steps) and 17 s (768 k-points, 5 steps) on 16 vCPUs (Intel Xeon).", "r²SCAN single point with band energies (6 atoms, 400 k-points, bands at 318 k-points): 6 s on 16 vCPUs (Intel Xeon).", "Together these used 13 vCPU-minutes."]}}